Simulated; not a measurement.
{"step": "BHF* → BF* + H*", "face": "Mo(111)", "about": "Part of a network of reactions for the thermal atomic layer deposition of Mo on itself. The slab was cut from the crystal at rev-vdW-DF2's lattice (a = 3.149 Å), and is 9.7 Å thick, with its lowest 50% of atoms held. In rev-vdW-DF2 its surface energy is 8% above that of the lowest face that was tried, (110). In rev-vdW-DF2's tests of this slab with Cl, CO and an adatom, a finer k-mesh than the energies' moved an energy of adsorption by up to 0.03 eV (1.5%), a wider cell (where the site was the same) by 0.010 eV (0.6%), and more held layers by 0.06 eV (3.7%), where the percentages are of those energies' mean size.", "method": "Plane-wave PAW DFT in our DFT code. rev-vdW-DF2 made the structures and vibrations, from starts that learned potentials proposed, and r²SCAN+rVV10, optB88-vdW and RPBE are single points on those structures. optB88-vdW is close kin to rev-vdW-DF2, so their agreement shows little, and RPBE has no dispersion, so it binds large fragments too weakly. A star marks what is adsorbed. Each fragment is alone in its cell on a clean face, where a film that grows is crowded and rough. Energies are electronic, with no zero-point energy unless they say so. The slab is Mo84, with its lowest 42 atoms held, in a cell of 1.20 nm² by 25 Å, with a dipole correction. Its k-mesh is 2×2 shifted for structures and 3×3 shifted for energies, which are extrapolated from a Gaussian smearing of 0.2 eV. Each energy had a search for lower electronic states. rev-vdW-DF2's also tested for a magnet, and the other methods have spin only where it found one. Wavenumbers are with the slab held still, so by the reduced mass the stretch of a bond to one of its atoms is too low, by up to about half where that atom is much the lighter. Reactants and products are each at their lowest found, and apart, from runs that aren't among those timed here. Atoms count as bonded within 1.22 times the sum of their covalent radii plus 0.1 Å, and hollows of different stacking aren't told apart.", "search": "The learned potential PET-MAD began 18 scans and 40 guesses with the bonds half made, and refined the lowest, which it also tried at 24 other places. Another learned potential climbed from 32 copies of the lowest tops. DFT tried 1 of the lowest paths, and a lower one may exist. Moves between sites and conformers are taken to be faster than the step. One calculator jumped between all these structures, which is the likely cause of any warning on its trajectory's energy.", "known_errors": ["Against 15 barriers of small molecules on Ru, Rh, Ir and NiAl, derived from measurements (three are those of functionals that match molecular beams, one of them RPBE), the mean absolute error was 0.41 eV (46% of the mean size) in rev-vdW-DF2, 0.50 (55%) in r²SCAN+rVV10, 0.35 (39%) in optB88-vdW and 0.16 (18%) in RPBE. On average rev-vdW-DF2 put the 7 from the gas 0.56 eV (77%) too low, the 5 splittings on the surface 0.29 eV (31%) too low and the 3 recombinations 0.28 eV (22%) too high. In rev-vdW-DF2, 29 differences between them of over 0.2 eV (0.87 on average) were 58% off, and 86% had the right sign. So rev-vdW-DF2 missed our pass mark (0.2 eV and 25%, with differences under 50% off and 85% right in sign). RPBE met it. Trends between faces are barely tested. No measured case had a halogen, a precursor or a large ligand, or was on Mo or a silicide.", "A random 162 steps were searched again on PET-MAD alone, about three times as hard and from another seed. In rev-vdW-DF2 its top was over 0.1 eV lower (about 14% of a typical barrier) in 24, and that much higher in 11. Only 10 of the lower ones were converged saddles that lead to the products, and those were at most 0.5 eV lower.", "As a test of the program alone, VASP made r²SCAN+rVV10 single points on the same structures for 1099 steps of smaller fragments without spin. Its barriers differed from our DFT code's by a mean 0.004 eV (0.6% of their mean size), and by at most 0.03."], "outcome": "The top is a saddle that was converged on DFT's forces, with a negative curvature along its mode. DFT relaxations from its two sides gave the structures before and after it. Those could stop at 0.05 eV/Å, so either may be a shelf and no true minimum.", "top_above_the_reactants_eV": {"rev-vdW-DF2": 0.18, "r²SCAN+rVV10": 0.19, "optB88-vdW": 0.2, "RPBE": 0.14, "range": "0.06 eV, 34% of their mean size (0.02 eV without RPBE)"}, "reaction_energy_eV": {"rev-vdW-DF2": -0.16, "r²SCAN+rVV10": -0.17, "optB88-vdW": -0.16, "RPBE": -0.22, "range": "0.06 eV, 34% of their mean size (0.01 eV without RPBE)", "signs": "agree"}, "rates": {"about": "By transition-state theory, at kT/h over the highest in free energy of the top and the two sides, with no tunnelling, diffusion or count of equivalent paths. Where two fragments meet, a constant is per site, and is to be multiplied by both coverages. The adsorbate's atoms vibrate harmonically on a rigid slab, with imaginary modes and those under 50 cm⁻¹ raised to that, which understates the entropy of what is loosely bound.", "°C": [200, 300, 400], "forward": {"rev-vdW-DF2_zero_point_change_to_the_top_eV": -0.08, "rev-vdW-DF2_prefactor_over_the_top_at_300_°C_per_s": "1.5e+13", "log10_rate_constant_per_s": {"rev-vdW-DF2": [12.1, 12.3, 12.5], "r²SCAN+rVV10": [12.0, 12.3, 12.4], "optB88-vdW": [11.9, 12.1, 12.3], "RPBE": [12.5, 12.6, 12.8], "range": [0.6, 0.5, 0.5], "range_without_RPBE": [0.2, 0.2, 0.2]}}, "backward": {"rev-vdW-DF2_zero_point_change_to_the_top_eV": 0.0, "rev-vdW-DF2_prefactor_over_the_top_at_300_°C_per_s": "1.4e+12", "log10_rate_constant_per_s": {"rev-vdW-DF2": [8.6, 9.2, 9.7], "r²SCAN+rVV10": [8.4, 9.0, 9.5], "optB88-vdW": [8.4, 9.0, 9.5], "RPBE": [8.3, 9.0, 9.5], "range": [0.3, 0.2, 0.2], "range_without_RPBE": [0.2, 0.2, 0.2]}}}, "in_rev-vdW-DF2": {"apart": {"BHF*": "B to 4 Mo; H to 1 Mo; F to 1 Mo", "BF*": "B to 4 Mo", "H*": "H to 2 Mo"}, "along_the_path": {"before": {"eV_against_the_top_on_the_structures_mesh": -0.19, "parting_B1–H2_Å": 1.32, "bonded": "B to 4 Mo; H to 1 Mo; F to 1 Mo"}, "top": {"eV_against_the_top_on_the_structures_mesh": 0.0, "parting_B1–H2_Å": 1.71, "bonded": "B to 4 Mo; H to 2 Mo"}, "after": {"eV_against_the_top_on_the_structures_mesh": -0.28, "parting_B1–H2_Å": 2.98, "bonded": "B to 4 Mo; H to 2 Mo"}}, "at_the_top": {"bonds_to_the_slab_Å": {"B1–Mo(s)": [2.19, 2.34, 2.71, 2.8], "H2–Mo(s)": [1.91, 1.98]}, "own_bonds_Å": {"B1–F3": 1.37}, "bader_charge_e": -0.85, "bader_charges_e": {"B1": 0.41, "H2": -0.38, "F3": -0.89}, "work_function_eV": {"clean": 4.27, "with_it": 4.41}, "d_band_centre_of_the_bonded_atoms_when_clean_eV": -0.2, "largest_move_of_a_slab_atom_Å": 0.08, "wavenumbers_cm-1": "396i 61 137 192 270 463 891 1073 1295", "structure_Å": "B1 0.00 0.00 0.65; H2 -1.66 -0.14 1.05; F3 0.42 0.36 1.91; Mo(s) 0.28 0.23 -1.51; Mo(s) -2.26 0.72 -0.64; Mo(s) 1.11 -2.20 -0.68; Mo(s) -1.44 -1.74 0.03"}}, "run_times": ["a search for a fragment's poses with the learned potential PET-MAD (87 atoms): 168 s on 16 vCPUs (Intel Xeon).", "a search for a step's saddles with the learned potential PET-MAD (87 atoms): 681 s on 16 vCPUs (AMD EPYC).", "rev-vdW-DF2 search for a saddle and its ends in our DFT code, with the learned potential PET-MAD choosing the steps (87 atoms): 1,261 s on 16 vCPUs (Intel Xeon).", "rev-vdW-DF2 relaxation of a slab in our DFT code (84 atoms): 71 s on 16 vCPUs (Intel Xeon).", "rev-vdW-DF2 single point on a slab in our DFT code, with a search for lower electronic states, 3 runs (84 to 87 atoms): 55 to 1,115 s each on 16 vCPUs (AMD EPYC, Intel Xeon).", "r²SCAN+rVV10 single point on a slab in our DFT code, with a search for lower electronic states, 2 runs (84 to 87 atoms): 183 to 480 s each on 16 vCPUs (AMD EPYC, Intel Xeon).", "optB88-vdW single point on a slab in our DFT code, with a search for lower electronic states, 2 runs (84 to 87 atoms): 81 to 111 s each on 16 vCPUs (AMD EPYC, Intel Xeon).", "RPBE single point on a slab in our DFT code, with a search for lower electronic states, 2 runs (84 to 87 atoms): 127 to 168 s each on 16 vCPUs (Intel Xeon).", "searches for saddles and their ends with a learned potential, and not DFT (87 atoms): 20 s on one shared H100.", "rev-vdW-DF2 force constants of an adsorbate by finite differences in our DFT code (87 atoms): 724 s on 16 vCPUs (Intel Xeon)."]}